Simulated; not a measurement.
{"material": "amorphous SiO₂/largely crystalline HfO₂ with an oxide layer of 75% Gd and 25% Ge", "family": "dipole layers between amorphous silica and largely crystalline hafnia", "design": {"dopant": "Ge", "codopant": "Gd", "share": 75}, "added_cations_1e14_per_cm2": {"Gd": 5.44, "Ge": 1.81}, "method": "Learned potentials made this structure. NEP89 quenched the two films, and PET-MAD relaxed them, and then, with every mass set to 25 u, melted the middle of the stack at 5000 K, held it at 3200 K for 4.5 ps, cooled it to 1400 K in 9 ps and then to 100 K, and relaxed it. r²SCAN in VASP at 420 eV (PAW, Γ point, dipole correction) then relaxed it for up to 12 steps, towards 0.12 eV/Å. Atoms tagged 0 stayed where the potentials put them, and those tagged 2 moved as one body. A threshold shift is the vacuum step of a blank, which is the same stack with a layer of HfO₂, less this stack's. The learned potential is poor for open 4f shells, so it melted Y in place of Gd, and only the DFT relaxation tells the two apart. There Gd is trivalent, with its 4f electrons held in the core, so their levels are left out of the gap. Our DFT code has no PAW file of Eu, Gd or Yb with 4f in the core, so VASP calculated these cells. The undoped ones are our DFT code's.", "check_against_measurements": "This method missed its check: for six elements, differences between mean shifts were 0.32 V off, where 0.25 was allowed and predicting no change gives 0.44. That supports a large change's direction, and not its size. The other quantities are unchecked. Measured with Gd alone, in other stacks: about −0.35 V from a cap of unknown dose, though +0.11 V without the gate's silicon overlayer (Caraveo-Frescas et al., Applied Physics Letters, 2012). No measured shift was compared for Ge.", "limits": "There is no silicon channel, gate metal or fixed charge, and the layer was put at the interface by hand. The potentials have no explicit long-range electrostatics. PET-MAD's energies favour large dipoles more than r²SCAN's do, so it probably exaggerates differences between layers. The slab's free faces can set its gap. The melt's height is fixed by an assumed volume for each oxide, which the added thickness mostly repeats.", "note": "This is one small glass. Its step scatters from glass to glass by 0.6 to 1.2 V, depending on the layer, so only the mean of many is a prediction. A state's shares are of its weight inside VASP's PAW spheres, and another division would give other shares.", "zero_of_the_shifts": "The blank only adds HfO₂ to HfO₂, which should shift nothing, yet its vacuum step lies 0.26 ± 0.05 V from that of the stack with no layer, for an unknown cause. So the zero of these shifts is unsure by about that much, and those from the blank were mostly more negative than the measured ones.", "threshold_shift_of_all_cells_V": {"mean": -0.382, "standard_error": 0.074, "cells": 127, "mean_from_the_stack_with_no_layer": -0.122}, "r2SCAN": {"vacuum_step_hafnia_less_silica_eV": 0.248, "slab_gap_eV": 3.509, "highest_filled_state_shares": {"Si": 0.0, "O": 0.92, "Hf": 0.06, "Gd": 0.02, "Ge": 0.0}, "lowest_empty_state_shares": {"Si": 0.4, "O": 0.51, "Hf": 0.0, "Gd": 0.09, "Ge": 0.01}, "threshold_shift_V": -1.489, "largest_force_left_eV_per_angstrom": 0.6, "dopants": {"Gd": {"effective_coordination_number": 5.23, "oxygen_bond_angstrom": 2.317, "share_of_its_oxygens_on_Si": 0.52, "share_of_its_oxygens_on_Hf": 0.33}, "Ge": {"effective_coordination_number": 4.15, "oxygen_bond_angstrom": 1.806, "share_of_its_oxygens_on_Si": 0.33, "share_of_its_oxygens_on_Hf": 0.33}}, "Si_O_Si_bridges": 42, "oxygens_on_one_Si": 12, "O_O_bonds": 0}, "structure_from_the_learned_potentials": {"cell_angstrom": [10.5, 10.5, 29.0], "elements": "Si Si O O O O Si Si O Si Si Si O O Si O O O O O Si Si Si O Si Si O O Si Si O Si O O O O O Si Si O O O O O O O O O O O Si O Si O O O Si O O O Si O O O O O O O O Si Si O O O O O Hf Hf Hf O O O Hf O O O O O Hf O Hf O Hf O O O O Hf O O Hf O Hf Hf Hf O O Hf Hf O Hf O O O O O Hf O O O O O Hf Hf Hf O Hf O Hf O O O O O O Hf O O O O O Hf O Hf O Gd Gd O Gd Ge O Ge Gd O O O O O Gd O Gd O O O O", "tags": "111011101000100000101010100111110001000011100110010010100101111001100101112111111212122221212121122212221112112222121112212121122211112222221121111111111111111111111", "positions_angstrom": [[8.555, 8.629, 14.561], [8.071, 1.193, 9.106], [2.448, 5.842, 9.465], [2.651, 1.291, 7.098], [8.283, 9.702, 15.742], [5.455, 9.138, 11.999], [3.865, 8.773, 12.35], [8.625, 1.405, 5.988], [7.216, 5.785, 13.154], [2.862, 2.906, 7.028], [1.826, 6.92, 8.381], [10.411, 3.842, 5.938], [3.176, 9.636, 13.501], [6.499, 3.457, 7.261], [7.624, 4.631, 7.306], [4.256, 3.054, 6.107], [7.015, 5.874, 6.482], [8.949, 10.359, 5.566], [3.808, 7.152, 12.359], [7.37, 8.236, 5.44], [7.114, 9.226, 11.727], [3.783, 0.12, 7.135], [3.495, 4.584, 9.737], [3.461, 9.398, 6.104], [6.654, 6.254, 14.593], [7.291, 8.768, 8.646], [8.755, 1.414, 7.631], [6.923, 2.346, 9.522], [7.104, 3.337, 15.237], [6.782, 4.042, 9.847], [6.656, 4.917, 15.578], [2.521, 2.536, 11.585], [2.096, 7.242, 5.235], [6.136, 8.044, 7.756], [7.091, 1.838, 5.502], [2.167, 2.289, 13.143], [9.135, 4.276, 6.851], [0.604, 6.722, 5.722], [6.324, 7.329, 6.292], [3.176, 3.6, 8.486], [5.754, 2.526, 15.508], [7.925, 8.794, 13.035], [5.198, 4.558, 9.763], [7.843, 4.937, 8.869], [9.776, 2.42, 5.356], [7.349, 8.346, 10.261], [10.156, 8.5, 14.465], [1.421, 3.504, 6.521], [3.222, 7.095, 7.558], [9.701, 4.612, 12.706], [3.409, 7.758, 6.08], [8.639, 8.682, 7.687], [8.123, 4.48, 12.703], [4.869, 7.239, 5.571], [9.348, 1.099, 10.061], [10.0, 7.893, 5.457], [8.78, 8.806, 6.038], [1.52, 8.312, 9.094], [7.026, 10.352, 8.894], [7.416, 4.118, 11.291], [0.32, 0.958, 10.762], [3.712, 1.626, 11.025], [1.062, 2.412, 10.824], [5.224, 0.85, 6.911], [3.758, 9.966, 8.596], [0.318, 0.222, 12.176], [2.995, 4.08, 11.205], [0.204, 5.249, 5.102], [0.657, 6.54, 7.339], [2.401, 9.568, 9.586], [5.748, 2.313, 6.389], [7.158, 0.289, 11.407], [3.843, 6.066, 20.055], [6.264, 2.558, 20.248], [7.902, 2.504, 23.893], [5.857, 9.585, 20.179], [7.52, 5.983, 18.631], [4.739, 4.242, 19.813], [5.071, 7.739, 19.75], [3.383, 0.429, 18.476], [0.743, 0.771, 18.271], [2.652, 6.008, 23.887], [10.011, 7.713, 19.672], [10.343, 2.506, 23.836], [8.275, 0.724, 18.228], [7.904, 6.002, 23.888], [2.645, 9.507, 23.89], [10.297, 7.759, 21.879], [9.048, 7.756, 23.466], [8.943, 6.008, 20.096], [6.461, 9.503, 22.366], [0.99, 2.628, 20.242], [9.049, 0.753, 23.468], [0.972, 5.864, 20.054], [7.574, 4.25, 22.076], [1.857, 9.522, 16.171], [0.889, 9.445, 20.14], [3.795, 0.755, 23.466], [5.047, 0.754, 21.881], [7.577, 0.751, 22.08], [2.214, 2.344, 18.505], [5.048, 7.753, 21.879], [3.795, 7.756, 23.463], [3.798, 4.256, 23.468], [9.847, 0.6, 19.732], [3.354, 8.184, 18.791], [0.471, 3.508, 17.892], [1.212, 6.008, 22.36], [7.604, 9.307, 17.587], [6.285, 5.983, 20.274], [6.462, 6.002, 22.365], [7.576, 7.755, 22.078], [5.047, 4.254, 21.883], [10.299, 0.755, 21.88], [3.099, 2.401, 16.655], [10.344, 6.008, 23.833], [2.43, 6.29, 18.623], [5.828, 9.73, 16.983], [3.676, 2.456, 20.02], [2.325, 7.759, 22.072], [2.327, 0.758, 22.074], [0.886, 7.676, 18.089], [6.461, 2.501, 22.366], [7.471, 2.574, 18.476], [1.209, 9.508, 22.361], [8.919, 2.449, 19.973], [4.959, 0.907, 19.735], [10.34, 9.508, 23.835], [1.212, 2.507, 22.363], [2.65, 2.507, 23.892], [10.413, 5.05, 15.644], [6.28, 7.551, 18.21], [8.607, 4.308, 18.287], [5.963, 4.393, 18.189], [5.086, 9.503, 23.833], [9.049, 4.252, 23.463], [5.092, 2.503, 23.84], [5.094, 6.007, 23.839], [7.897, 9.504, 23.898], [2.326, 4.257, 22.076], [3.569, 4.524, 14.216], [10.08, 4.162, 19.765], [10.298, 4.253, 21.878], [1.9, 9.55, 18.141], [3.268, 9.269, 10.89], [4.192, 4.283, 16.354], [4.633, 0.781, 16.332], [7.688, 3.288, 13.752], [5.262, 0.465, 10.428], [3.581, 6.219, 13.84], [8.828, 9.339, 19.694], [10.1, 3.459, 16.325], [1.041, 4.202, 13.8], [5.708, 1.635, 18.039], [5.106, 6.77, 14.666], [1.304, 0.205, 9.665], [8.778, 7.467, 17.943], [1.845, 6.446, 14.012], [1.269, 0.252, 14.1], [3.125, 4.291, 18.469], [0.873, 7.21, 15.775], [7.712, 7.324, 15.166], [2.749, 6.114, 16.669], [8.299, 2.893, 16.308], [0.365, 2.416, 15.149]]}, "structure_after_r2SCAN": {"cell_angstrom": [10.5, 10.5, 29.0], "elements": "Si Si O O O O Si Si O Si Si Si O O Si O O O O O Si Si Si O Si Si O O Si Si O Si O O O O O Si Si O O O O O O O O O O O Si O Si O O O Si O O O Si O O O O O O O O Si Si O O O O O Hf Hf Hf O O O Hf O O O O O Hf O Hf O Hf O O O O Hf O O Hf O Hf Hf Hf O O Hf Hf O Hf O O O O O Hf O O O O O Hf Hf Hf O Hf O Hf O O O O O O Hf O O O O O Hf O Hf O Gd Gd O Gd Ge O Ge Gd O O O O O Gd O Gd O O O O", "tags": "111011101000100000101010100111110001000011100110010010100101111001100101112111111212122221212121122212221112112222121112212121122211112222221121111111111111111111111", "positions_angstrom": [[8.428, 8.69, 14.552], [8.062, 1.197, 9.119], [2.421, 5.837, 9.444], [2.651, 1.291, 7.098], [7.848, 9.739, 15.655], [5.47, 9.23, 11.904], [3.901, 8.935, 12.388], [8.625, 1.405, 5.988], [7.19, 5.827, 12.984], [2.862, 2.906, 7.028], [1.826, 6.92, 8.381], [10.411, 3.842, 5.938], [3.414, 9.892, 13.576], [6.499, 3.457, 7.261], [7.624, 4.631, 7.306], [4.256, 3.054, 6.107], [7.015, 5.874, 6.482], [8.949, 10.359, 5.566], [3.822, 7.33, 12.411], [7.37, 8.236, 5.44], [7.131, 9.254, 11.676], [3.783, 0.12, 7.135], [3.493, 4.608, 9.719], [3.461, 9.398, 6.104], [6.691, 6.244, 14.465], [7.291, 8.768, 8.646], [8.755, 1.414, 7.631], [6.892, 2.346, 9.47], [7.161, 3.268, 14.95], [6.749, 4.039, 9.8], [6.674, 4.834, 15.329], [2.514, 2.617, 11.535], [2.096, 7.242, 5.235], [6.136, 8.044, 7.756], [7.091, 1.838, 5.502], [2.194, 2.388, 13.089], [9.135, 4.276, 6.851], [0.604, 6.722, 5.722], [6.324, 7.329, 6.292], [3.176, 3.6, 8.486], [5.794, 2.446, 15.023], [7.857, 8.773, 13.001], [5.186, 4.6, 9.709], [7.843, 4.937, 8.869], [9.776, 2.42, 5.356], [7.38, 8.343, 10.242], [10.039, 8.827, 14.512], [1.421, 3.504, 6.521], [3.222, 7.095, 7.558], [9.732, 4.842, 12.469], [3.409, 7.758, 6.08], [8.639, 8.682, 7.687], [8.179, 4.583, 12.536], [4.869, 7.239, 5.571], [9.359, 1.163, 10.041], [10.0, 7.893, 5.457], [8.78, 8.806, 6.038], [1.565, 8.328, 9.085], [7.026, 10.352, 8.894], [7.4, 4.103, 11.214], [0.33, 1.032, 10.743], [3.689, 1.736, 10.918], [1.07, 2.487, 10.75], [5.224, 0.85, 6.911], [3.758, 9.966, 8.596], [0.335, 0.345, 12.175], [2.99, 4.16, 11.191], [0.204, 5.249, 5.102], [0.657, 6.54, 7.339], [2.39, 9.612, 9.607], [5.748, 2.313, 6.389], [7.238, 0.316, 11.347], [4.085, 6.084, 19.684], [6.453, 2.576, 19.917], [8.079, 2.562, 23.557], [6.165, 9.597, 19.946], [7.721, 6.04, 18.318], [4.938, 4.228, 19.507], [5.232, 7.798, 19.458], [3.458, 0.505, 18.256], [0.836, 0.845, 18.027], [2.829, 6.067, 23.551], [10.175, 7.766, 19.414], [10.521, 2.565, 23.5], [8.285, 0.815, 18.092], [8.081, 6.061, 23.552], [2.822, 9.566, 23.555], [10.474, 7.818, 21.543], [9.226, 7.814, 23.13], [9.139, 6.029, 19.757], [6.639, 9.562, 22.03], [1.179, 2.699, 19.941], [9.226, 0.811, 23.132], [1.174, 5.93, 19.77], [7.752, 4.309, 21.74], [1.907, 9.584, 16.02], [1.012, 9.506, 19.849], [3.973, 0.813, 23.13], [5.225, 0.812, 21.545], [7.754, 0.81, 21.744], [2.389, 2.382, 18.272], [5.225, 7.811, 21.543], [3.973, 7.815, 23.127], [3.975, 4.314, 23.132], [9.955, 0.717, 19.469], [3.504, 8.232, 18.544], [0.724, 3.633, 17.633], [1.389, 6.067, 22.024], [7.601, 9.382, 17.655], [6.509, 6.097, 19.954], [6.639, 6.061, 22.029], [7.753, 7.813, 21.742], [5.225, 4.312, 21.547], [10.476, 0.813, 21.544], [3.165, 2.327, 16.335], [10.522, 6.066, 23.497], [2.621, 6.327, 18.333], [5.76, 10.066, 17.5], [3.914, 2.453, 19.691], [2.503, 7.817, 21.736], [2.504, 0.816, 21.738], [1.066, 7.722, 17.887], [6.638, 2.559, 22.03], [7.591, 2.714, 18.158], [1.386, 9.566, 22.025], [9.1, 2.604, 19.617], [5.215, 0.898, 19.283], [10.517, 9.566, 23.499], [1.39, 2.565, 22.027], [2.828, 2.566, 23.556], [10.327, 5.2, 15.436], [6.449, 7.596, 17.898], [8.901, 4.412, 17.815], [6.244, 4.513, 17.953], [5.264, 9.562, 23.498], [9.226, 4.31, 23.127], [5.27, 2.562, 23.504], [5.272, 6.066, 23.503], [8.074, 9.562, 23.563], [2.504, 4.315, 21.74], [3.553, 4.638, 13.979], [10.297, 4.24, 19.459], [10.476, 4.311, 21.542], [2.036, 9.616, 17.98], [3.22, 9.404, 10.95], [4.295, 4.23, 16.04], [4.684, 0.745, 15.983], [7.887, 3.321, 13.539], [5.256, 0.52, 10.404], [3.568, 6.378, 13.891], [8.983, 9.41, 19.42], [10.052, 3.656, 16.236], [1.029, 4.362, 13.652], [5.728, 2.0, 17.633], [5.183, 6.842, 14.612], [1.272, 0.229, 9.64], [8.957, 7.586, 17.682], [1.803, 6.623, 13.871], [1.284, 0.531, 14.163], [3.338, 4.297, 18.159], [0.737, 7.331, 15.644], [7.82, 7.227, 15.067], [2.859, 6.156, 16.38], [8.286, 2.841, 16.074], [0.356, 2.579, 15.06]]}, "run_times": ["melt and quench of 2 cells with the learned potential PET-MAD, 64 runs (165 atoms): 3,140 to 6,475 s each on 4 vCPUs (AMD EPYC, Intel Xeon).", "r²SCAN relaxation in VASP, 128 runs (165 atoms): 1,196 to 7,557 s each on 16 vCPUs (AMD EPYC, Intel Xeon).", "HSE06 single point in VASP, 4 runs (165 atoms): 1,632 to 2,377 s each on 16 vCPUs (AMD EPYC)."]}